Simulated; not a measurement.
{"step": "MoCl4* + SiH3* → MoCl3* + SiH3Cl*", "face": "Mo(110)", "about": "Part of a network of reactions for the thermal atomic layer deposition of Mo on itself. The slab was cut from the crystal at rev-vdW-DF2's lattice (a = 3.149 Å), and is 6.7 Å thick, with its lowest 50% of atoms held. In rev-vdW-DF2's tests of this slab with Cl, CO and an adatom, a finer k-mesh than the energies' moved an energy of adsorption by up to 0.03 eV (1.5%), a wider cell (where the site was the same) by 0.02 eV (0.8%), and more held layers by 0.02 eV (0.9%), where the percentages are of those energies' mean size. ", "method": "Plane-wave PAW DFT in our DFT code. rev-vdW-DF2 made the structures and vibrations, from starts that learned potentials proposed, and r²SCAN+rVV10, optB88-vdW and RPBE are single points on those structures. optB88-vdW is close kin to rev-vdW-DF2, so their agreement shows little, and RPBE has no dispersion, so it binds large fragments too weakly. A star marks what is adsorbed. Each fragment is alone in its cell on a clean face, where a film that grows is crowded and rough. Energies are electronic, with no zero-point energy unless they say so. The slab is Mo64, with its lowest 32 atoms held, in a cell of 1.12 nm² by 22.5 Å, with a dipole correction. Its k-mesh is 2×2 shifted for structures and 3×3 for energies, which are extrapolated from a Gaussian smearing of 0.2 eV. Each energy had a search for lower electronic states. rev-vdW-DF2's also tested for a magnet, and the other methods have spin only where it found one. Reactants and products are each at their lowest found, and apart, from runs that aren't among those timed here. For a metal complex that any cycle doses, a whole silane, H2, O2, O3 and N2O, that is only among the forms in which it lands from the gas.", "search": "The learned potential PET-MAD began 36 scans and 80 guesses with the bonds half made, and refined the lowest.", "known_errors": ["Against 9 binding energies of H, O and small molecules on Ru, Rh and Ir, derived from measurements, the mean absolute error was 0.33 eV (29% of the mean size) in rev-vdW-DF2, 0.49 (43%) in r²SCAN+rVV10, 0.33 (29%) in optB88-vdW and 0.29 (25%) in RPBE. In rev-vdW-DF2, all of them were too strong. RPBE's error is mostly that of NH₃ and two alkanes, which it binds too weakly or not at all. In rev-vdW-DF2, 7 differences between them of over 0.2 eV (0.61 on average) were 25% off, and 100% had the right sign. So rev-vdW-DF2 missed our pass mark (0.2 eV and 25%, with differences under 50% off and 85% right in sign). Trends between faces are barely tested. No measured case had a halogen, a precursor or a large ligand, or was on Mo or a compound.", "In all 26 whole reactions that were checked against tabulated enthalpies (of metal halides, carbonyls and RuO₄), all four methods put the way from the gaseous precursor to the film too far uphill, by a mean 1.6 to 1.9 eV a molecule (47% to 57% of the mean size). Their spread doesn't show this error, and how it's shared among the steps is unknown.", "A random 162 steps were searched again on PET-MAD alone, about three times as hard and from another seed. In rev-vdW-DF2 its top was over 0.1 eV lower (about 14% of a typical barrier) in 24, and that much higher in 11. Only 10 of the lower ones were converged saddles that lead to the products, and those were at most 0.5 eV lower.", "As a test of the program alone, VASP made r²SCAN+rVV10 single points on the same structures for 1099 steps of smaller fragments without spin. Its barriers differed from our DFT code's by a mean 0.004 eV (0.6% of their mean size), and by at most 0.03."], "outcome": "Its barrier is unknown, which doesn't show that the step is slow. The search with the potential found no path from these reactants to these products.", "reaction_energy_eV": {"rev-vdW-DF2": 1.22, "r²SCAN+rVV10": 1.28, "optB88-vdW": 1.24, "RPBE": 0.76, "range": "0.52 eV, 46% of their mean size (0.06 eV without RPBE)", "signs": "agree"}, "run_times": ["a search for a fragment's poses with the learned potential PET-MAD (69 atoms): 373 s on 16 vCPUs (AMD EPYC).", "a search for a step's saddles with the learned potential PET-MAD (73 atoms): 1,973 s on 16 vCPUs (AMD EPYC)."]}